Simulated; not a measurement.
{"formula": "Ca4PrO(BO3)3", "space_group": "Cm", "property": "relaxed structure and ground state", "method": {"name": "BLYP", "program": "our DFT code", "in_general": "The crystal is relaxed with density functional theory in our DFT code, a plane-wave PAW code, using BLYP, a GGA functional, with spin. DFT starts from a learned potential's guess (PET-MAD or PET-OMat) where that lies near the starting structure, and from the starting structure too where the guess goes far. A few collinear magnetic orders are tried wherever a moment survives, and the relaxation keeps the starting symmetry unless such an order lowers it. All this is at 0 K, for perfectly ordered crystals, without zero-point energy, spin–orbit coupling, a Hubbard U or long-range dispersion forces.", "caveats": ["Holding 4f in the core can leave false steps in formation energy against La and Lu, which keep it in the valence. We haven't measured them in BLYP. A frozen 4f shell overstates the lanthanides' contraction. In our r²SCAN tests against measured cells, insulators' volumes were typically 2% too large with Pr or Nd and 1 to 2% too small with Dy to Tm, against 0.5% too large with Y, La or Lu.", "Pr's filled 4f level can really lie above the anions' bands, and narrow the gap greatly. Pr₂O₃'s measured optical gap is 3.9 eV (quoted by Boust et al., arXiv:2110.00400), while in our test HSE06 gave 5.3 with that shell frozen.", "Our PAW files hold the 4f electrons of Pr in the core, as those of a trivalent ion, so its 4f moments and levels are left out unless a method treats that shell by name."]}, "notes": ["Pr is calculated as trivalent, with its 4f electrons held in the core, so their moment and levels are left out. Its PAW file is pslibrary's, regenerated by Quantum ESPRESSO 7.5's atomic code with an added f projector that was set by agreement with VASP."], "structure": {"cell": {"a": 8.271, "b": 16.33, "c": 3.669, "beta": 101.38}, "sites": [["Ca", "4b", 0, 0.1141, 0], ["Ca", "4b", 0.1271, 0.3199, 0.3368], ["Pr", "2a", 0.3558, 0, 0.6708], ["B", "2a", 0.7397, 0, 0.3756], ["B", "4b", 0.3086, 0.1966, 0.7524], ["O", "2a", 0.176, 0, 0.088], ["O", "2a", 0.5678, 0, 0.2832], ["O", "4b", 0.1561, 0.8293, 0.5558], ["O", "4b", 0.3238, 0.4259, 0.4215], ["O", "4b", 0.3197, 0.2717, 0.9316], ["O", "4b", 0.4486, 0.1476, 0.7634]], "relaxed_in": "BLYP", "starting_structure": "a measured one from the Crystallography Open Database", "before_relaxation": {"space_group": "Cm", "cell": {"a": 8.177, "b": 16.157, "c": 3.629, "beta": 101.4}, "sites": [["Ca", "4b", 0, 0.1137, 0], ["Ca", "4b", 0.1243, 0.3187, 0.3302], ["Pr", "2a", 0.3552, 0, 0.6677], ["B", "2a", 0.7386, 0, 0.3763], ["B", "4b", 0.3105, 0.1943, 0.755], ["O", "2a", 0.1802, 0, 0.0821], ["O", "2a", 0.5646, 0, 0.2779], ["O", "4b", 0.1572, 0.8301, 0.5591], ["O", "4b", 0.3236, 0.4261, 0.4243], ["O", "4b", 0.3249, 0.2696, 0.948], ["O", "4b", 0.4513, 0.1459, 0.7547]]}}, "values": {"volume_Å3_per_atom": 13.5, "density_g_per_cm3": 3.37, "formation_energy_eV_per_atom": -3.125, "band_gap_eV": 4.34, "least_direct_gap_eV": 4.34, "magnetic_order_without_4f_moments": "none"}, "measured": ["Measured at an unlisted temperature: a = 8.177 Å, b = 16.157 Å, c = 3.629 Å and β = 101.40° (Yu et al., CrystEngComm, 2013; COD 7209847). The relaxed volume is 3.4% larger. In the measured cell, the relaxed fractional coordinates put every atom within 0.08 Å of its measured place."], "notes_on_the_results": {"notes": ["Relaxed Ca₄PrO(BO₃)₃: space group Cm, 18 atoms in the primitive cell, 13.50 Å³ per atom, 3.37 g/cm³", "Neighbours: Ca1 has 6 O at 2.35 to 2.45 Å [CaO₆ octahedron, angles 80 to 99°]. Ca2 has 8 O (6 at 2.35 to 2.56 and 2 at 2.98 to 3.07 Å). Pr has 6 O at 2.34 to 2.56 Å [PrO₆ octahedron, angles 75 to 104°; 2 more O at 3.23 Å]. B1 and B2 have 3 O at 1.39 to 1.40 Å. O1 has 2 Pr at 2.34 and 2.35 Å and 2 Ca at 2.35 Å. O2 has 1 B at 1.40 Å, 2 Pr at 2.47 and 2.56 Å and 2 Ca at 2.98 Å. O3 and O4 have 1 B at 1.39 Å and 3 Ca at 2.35 to 2.56 Å. O5 has 1 B at 1.39 Å and 4 Ca (3 at 2.37 to 2.56 and 1 at 3.07 Å). O6 has 1 B at 1.40 Å, 2 Ca at 2.38 and 2.41 Å and 1 Pr at 2.53 Å. The shortest Ca–B distance is 2.78 Å, Ca–Ca 3.66 Å, Pr–Pr 3.67 Å and Ca–Pr 3.87 Å.", "Formation energy: −3.125 eV per atom, from fcc Ca (space group Fm-3m), double hcp Pr (space group P6_3/mmc), α-rhombohedral B (space group R-3m) and O₂ molecules.", "Holding 4f in the core can leave false steps in formation energy against La and Lu, which keep it in the valence. We haven't measured them in BLYP. A frozen 4f shell overstates the lanthanides' contraction. In our r²SCAN tests against measured cells, insulators' volumes were typically 2% too large with Pr or Nd and 1 to 2% too small with Dy to Tm, against 0.5% too large with Y, La or Lu. Pr's filled 4f level can really lie above the anions' bands, and narrow the gap greatly. Pr₂O₃'s measured optical gap is 3.9 eV (quoted by Boust et al., arXiv:2110.00400), while in our test HSE06 gave 5.3 with that shell frozen.", "Magnetism: no moments survive from a start with parallel spins. Pr's 4f moment is left out, since its 4f electrons are held in the core.", "Band gap (BLYP): 4.34 eV, direct, at Γ."]}, "run_times": {"this_calculation": ["The learned potential PET-OMat, first guess at the structure, which DFT may not use (18 atoms): 13 s on 4 vCPUs (AMD EPYC).", "Our DFT code, BLYP single point, 2 runs (18 atoms): 21 s (180 k-points) and 51 s (48 k-points, spin-polarised) on 4 vCPUs.", "Our DFT code, BLYP relaxation (18 atoms, 48 k-points, 9 steps): 98 s on 4 vCPUs (Intel Xeon).", "Our DFT code, BLYP single point with band energies (18 atoms, 40 k-points, bands at 94 k-points): 14 s on 16 vCPUs (AMD EPYC).", "Our DFT code, BLYP single point with band energies (18 atoms, 40 k-points, bands at 5 k-points): 8 s on 4 vCPUs (AMD EPYC).", "Together these used 16 vCPU-minutes."]}}